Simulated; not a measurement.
{"formula": "SrNbF6", "space_group": "R-3m", "property": "band gap", "method": {"name": "HSE06, without phonons or spin–orbit coupling", "program": "dft", "known_error": "In our one test on a magnet of a 4d or 5d metal HSE06's gap was about 2 eV wider than the measured one, and in 44 magnetic insulators of 3d metals it missed by 0.7 eV on average."}, "notes": ["The least direct gap is taken within one spin.", "HSE06's band edges were sought on its k-mesh, at points where the ground state's bands lie at or near their edges, and where its own levels pointed to a narrower gap. So a place that symmetry doesn't fix is usually taken from those bands, and is only rough.", "An atomic sphere holds only a third to three quarters of a 4d or 5d ion's spin.", "Coordinates of k are in the reciprocal axes of the conventional cell.", "The remaining notes are on the crystal's structure and ground state.", "r²SCAN can choose the wrong magnetic order, or give one to a crystal that really has none."], "caution": "The crystal's structure or ground state is in some doubt; see the notes after the results.", "values": {"band_gap_eV": 2.27, "gap_type": "indirect", "valence_top_at": "near k = (0.33, 0.33, 0.04)", "conduction_bottom_at": "Γ", "least_direct_gap_eV": 2.38, "least_direct_gap_at": "zone-boundary point k = (0, 0.5, 1)", "sizes_of_the_largest_moments_within_atomic_spheres_μB": {"Nb": 0.5}}, "structure": {"cell": {"a": 6.337, "c": 14.621}, "sites": [["Sr", "3a", 0, 0, 0], ["Nb", "3b", 0, 0, 0.5], ["F", "18h", 0.1524, 0.8476, 0.5728]], "relaxed_in": "r²SCAN", "starting_structure": "a calculated one, made by putting other elements into a structure from the Materials Project or the Crystallography Open Database and relaxing it with the learned potential PET-OMat"}, "ground_state": {"method": "r²SCAN", "program": "dft", "energy_above_hull_meV_per_atom": 62, "band_gap_eV": 0.73, "magnetic_order": "ferromagnetic", "kind_of_order_is_decided_in_this_method": false}, "notes_on_the_results": {"notes": ["Both edges belong to the majority spin.", "The remaining notes are on the crystal's structure and ground state.", "The crystal's relaxation began in space group R-3 with 8 atoms in the primitive cell, and ended within 0.03 Å of the higher symmetry of space group R-3m.", "The magnetic order is undecided, since the lowest states are too close to rank with confidence.", "The gap depends on the order: in r²SCAN and on the same k-points, another state, with opposed spins and no net moment, has a gap that is 0.07 eV wider."]}, "run_times": {"this_property": ["HSE06 single point with band energies (8 atoms, 50 k-points, bands at 3 k-points, spin-polarised): 23 s on 16 vCPUs (AMD EPYC)."]}}